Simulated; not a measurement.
{"formula": "Ca2Ni16Ga", "space_group": "R3m", "property": "electric field gradients and quadrupole couplings", "method": {"name": "r²SCAN", "program": "our DFT code", "known_error": "In our tests on 74 crystals, none a known magnet or with a U, 83 quadrupole couplings lay typically 10% from the measured ones, but small ones can be far off, and in four salts with nearly degenerate d orbitals Fe's Mössbauer splittings were mostly 1.6 to 3 times too large."}, "notes": ["The gradients are for atoms at rest. Vzz is the tensor's principal value of largest size. A coupling is the size of eQVzz/h, for the isotope's tabulated quadrupole moment Q (Stone, IAEA, INDC(NDS)-0833, 2021). A site's number counts its element's sites in the structure's order.", "The gradients are those of the magnetic state, whose order, uneven filling of the orbitals or slight distortion can give a site a gradient or an asymmetry that the structure's symmetry forbids. Where it makes a site's atoms differ, the largest is given. An NQR line leaves out the hyperfine field of that order, which would split it.", "The remaining notes are on the crystal's structure and ground state.", "r²SCAN can give a metal moments that are too large, or that the real one lacks, and can choose the wrong order."], "caution": "Some of these results are doubtful; see the notes after them.", "values": {"sites": {"Ca1": {"Vzz_1e21_V_per_m2": 1.92, "asymmetry": 0.0, "isotope": "43Ca", "quadrupole_coupling_size_MHz": 1.9, "highest_NQR_line_MHz": 0.406}, "Ca2": {"Vzz_1e21_V_per_m2": 1.52, "asymmetry": 0.0, "isotope": "43Ca", "quadrupole_coupling_size_MHz": 1.5, "highest_NQR_line_MHz": 0.321}, "Ni1": {"Vzz_1e21_V_per_m2": 1.04, "asymmetry": 0.0, "isotope": "61Ni", "quadrupole_coupling_size_MHz": 4.08, "highest_NQR_line_MHz": 2.04}, "Ni2": {"Vzz_1e21_V_per_m2": -1.31, "asymmetry": 0.77, "isotope": "61Ni", "quadrupole_coupling_size_MHz": 5.11, "highest_NQR_line_MHz": 2.8}, "Ni3": {"Vzz_1e21_V_per_m2": 0.36, "asymmetry": 0.15, "isotope": "61Ni", "quadrupole_coupling_size_MHz": 1.42, "highest_NQR_line_MHz": 0.712}, "Ni4": {"Vzz_1e21_V_per_m2": 1.5, "asymmetry": 0.71, "isotope": "61Ni", "quadrupole_coupling_size_MHz": 5.87, "highest_NQR_line_MHz": 3.17}, "Ni5": {"Vzz_1e21_V_per_m2": -1.06, "asymmetry": 0.74, "isotope": "61Ni", "quadrupole_coupling_size_MHz": 4.15, "highest_NQR_line_MHz": 2.26}, "Ga": {"Vzz_1e21_V_per_m2": 0.58, "asymmetry": 0.0, "Vzz_axis": "along c (towards a neighbouring Ni)", "isotope": "69Ga", "quadrupole_coupling_size_MHz": 2.4, "highest_NQR_line_MHz": 1.2}}}, "structure": {"cell": {"a": 8.269, "c": 12.001}, "sites": [["Ca", "3a", 0, 0, 0], ["Ca", "3a", 0, 0, 0.3089], ["Ni", "3a", 0, 0, 0.5539], ["Ni", "9b", 0.1646, 0.8354, 0.8302], ["Ni", "9b", 0.1663, 0.8337, 0.4848], ["Ni", "9b", 0.1688, 0.8312, 0.1396], ["Ni", "18c", -0.0003, 0.2926, 0.6509], ["Ga", "3a", 0, 0, 0.7487]], "relaxed_in": "r²SCAN", "starting_structure": "a calculated one from the Alexandria database"}, "ground_state": {"method": "r²SCAN", "program": "our DFT code", "energy_above_hull_meV_per_atom": 29, "magnetic_order": "ferromagnetic"}, "notes_on_the_results": {"notes": ["By Löwdin's projections, Ga's p orbital along the axis of Vzz holds 0.86 electrons, and the two across it 0.92 each on average. These counts move charge from anions to cations, so they compare only between sites with like neighbours, and to about 0.03 electron. In our tests an imbalance of under 0.2 electron followed the gradient poorly.", "The gradient at Ni1, Ni2, Ni3, Ni4 and Ni5 is less sure than the known error says. In our repeats of gradients over 0.3 × 10²¹ V/m² that passed our other checks, our DFT code's and VASP's sizes differed by over a quarter at 17 of 48 sites of Ni and 12 of 44 of Ir, against 4% of all others.", "At Ca1, Ca2, Ni1, Ni2, Ni3, Ni4 and Ni5, a coarser mesh of k-points may change the gradient by up to a quarter, or by 0.04 × 10²¹ V/m² where it is small."]}, "run_times": {"this_property": ["Our DFT code, r²SCAN single point with electric field gradients, 2 runs (19 atoms, spin-polarised): 3.1 min (400 k-points) and 6.0 min (864 k-points) on 16 vCPUs (Intel Xeon).", "Our DFT code, r²SCAN single point (19 atoms, 400 k-points, spin-polarised): 2.4 min on 16 vCPUs (AMD EPYC).", "Together these used 3.1 vCPU-hours."]}}